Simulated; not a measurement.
{"formula": "Tl3BiPu2Te6", "space_group": "C2/m", "property": "refractive index and optical absorption", "method": {"name": "r²SCAN+rVV10 by independent particles, moved to HSE06's gap, without excitons, local fields, phonons or spin–orbit coupling", "program": "dft", "known_error": "In our test on PbTe, whose gap spin–orbit coupling nearly closes, this method falsely made it a solar cell of 28% efficiency."}, "notes": ["Spin–orbit coupling, which is left out, splits a partly filled f shell, and may change the gap and this spectrum markedly.", "The onsets share the error of HSE06's gap. We have no test on such magnets, and in our tests on four magnetic dioxides of actinides HSE06 missed the measured gap by 0.3 eV on average.", "The remaining notes are on the crystal's structure and ground state.", "A partly filled 5f shell has several states in r²SCAN, and a calculation can end in one that is up to 0.1 eV per atom above the lowest, with another gap and another ranking of the magnetic orders.", "The ground state's band edges weren't searched for again with spin–orbit coupling, so its gap with that may be too wide. The ground state's two gaps alone don't show whether spin–orbit coupling has inverted the bands.", "With moments on an open 5f shell, the gap in r²SCAN+rVV10 was typically one to two thirds of HSE06's in our tests, both without spin–orbit coupling, which may narrow them.", "With spin–orbit coupling a gap in r²SCAN+rVV10 is usually too narrow, unless the bands are inverted, so it needn't be nearer the real one than the gap without.", "r²SCAN+rVV10 can choose the wrong magnetic order, or give one to a crystal that really has none."], "caution": "Some of these results are doubtful; see the notes after them.", "structure": {"cell": {"a": 7.796, "b": 13.731, "c": 8.369, "beta": 108.63}, "sites": [["Tl", "2a", 0, 0, 0], ["Tl", "4g", 0, 0.3313, 0], ["Bi", "2d", 0, 0.5, 0.5], ["Pu", "4h", 0, 0.1661, 0.5], ["Te", "4i", 0.2394, 0, 0.7223], ["Te", "8j", 0.2401, 0.3337, 0.7197]], "relaxed_in": "r²SCAN+rVV10", "starting_structure": "a calculated one from the Alexandria database"}, "values": {"refractive_index_at_long_wavelengths": 3.42, "electronic_permittivity": 11.7, "refractive_index_at_589_nm": 4.32, "refractive_index_at_589_nm_by_polarisation": {"at 52° from a": 4.26, "along b": 4.34, "at 33° from c": 4.36}, "birefringence_at_long_wavelengths": 0.068, "birefringence_at_589_nm": 0.101, "abbe_number": null, "onset_of_direct_absorption_at_1_per_μm_eV": 1.19, "onset_above_band_gap_eV": 0.19, "onset_of_direct_absorption_at_10_per_μm_eV": 2.01, "direct_absorption_at_589_nm_per_μm": 14, "efficiency_of_an_ideal_solar_cell_0.5_μm_thick_by_direct_absorption_percent": 25.4}, "ground_state": {"method": "r²SCAN+rVV10", "program": "dft", "energy_above_hull_meV_per_atom": 6, "magnetic_order": "antiferromagnetic"}, "notes_on_the_results": {"notes": ["Spin–orbit coupling takes much of r²SCAN+rVV10's gap, so this spectrum, which lacks it, may be far from the real one.", "Every transition is moved up by 0.45 eV, which makes the least direct gap 1.00 eV, as in HSE06. That is also its band gap.", "The transition across r²SCAN+rVV10's least direct gap is forbidden or nearly so: its Kane energy 2|p|²/m is under 0.01 eV. The first transition at that point whose mean Kane energy is 1 eV or more lies 0.80 eV higher.", "Some polarisation reaches 1 per μm at 1.15 eV, and at 1.33 eV all of them do, a spread of 0.18 eV. The first polarisation lies at 38° from a and the last along c, 70° apart. In between, the strongest absorption falls back to 1.6 per μm, at 1.32 eV.", "Up to 8 eV, the mean ε₂, smoothed by 0.1 eV, has a peak of 19 at 3.2 eV.", "Light of 589 nm lies above the direct gap, so the index there is the real part of a complex one, which we haven't tested and which can change fast with the wavelength. The mean index rises by 0.2465 from 656 to 486 nm, for an Abbe number of 13.5, which doesn't count, since the crystal absorbs at or near those wavelengths.", "Sunlight (AM1.5G) offers 48.4 mA/cm² above the band gap of 1.00 eV, of which a film 500 nm thick on a mirror, with no reflection at its front, absorbs 39.3. With only the radiative loss of a perfect absorber with that gap, a film's efficiency would be 25.4%.", "In a magnet one shift for all transitions is crude, and those within an ion's own shell, which colour many such crystals, are missing. With Tl, Bi and Pu, spin–orbit coupling could lower the edge by anything from almost nothing to about 1.2 eV, and no value from this spectrum is corrected for that. If p, d or f levels of Tl, Bi, Pu and Te form a band edge, spin–orbit coupling mixes them, which can brighten a weak or forbidden transition, though not one that parity forbids, and can shrink the spread between polarisations. r²SCAN+rVV10 misplaces the f levels of Pu, so the transitions from or to them are unreliable.", "The remaining notes are on the crystal's structure and ground state.", "The ground state's moments on plutonium are the spins alone, without the orbital moments that spin–orbit coupling brings. The real moments on plutonium, and their order, may be quite different, or they may vanish.", "Against the structure on which the magnetic orders were first compared, the lowest one's relaxation strains the crystal by up to 2.4%."]}, "run_times": {"this_property": ["HSE06 single point with band energies, 2 runs (24 atoms, 8 k-points, bands at 2 k-points, spin-polarised): 31 to 34 min each on 32 vCPUs (Intel Xeon).", "PBEsol+U single point, 2 runs (24 atoms, 4 k-points, spin-polarised): 2.2 to 4.3 min each on 4 vCPUs (Intel Xeon).", "PBEsol+U search for the lowest filling of the orbitals (24 atoms, 4 k-points, spin-polarised, light settings): 9.3 min on 16 vCPUs (Intel Xeon).", "r²SCAN+rVV10 single point with independent-particle optics, 2 runs (24 atoms, 48 k-points, spin-polarised): 4.3 min (1 k-point for the optics, 88 empty bands) and 2.7 h (192 empty bands, k·p interpolation between the k-points) on 16 vCPUs (Intel Xeon).", "Together these used 82 vCPU-hours."]}}